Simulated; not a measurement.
{"formula": "K2CaI2Br2", "space_group": "Immm", "property": "relaxed structure and formation energy", "method": {"name": "r²SCAN+rVV10", "program": "dft"}, "notes": ["A learned potential took the relaxation's first steps, and DFT finished it. No distortion of lower symmetry was looked for, except any that an order of spins or orbitals brings, so the crystal may be unstable against one.", "The values with spin–orbit coupling rest on a further run, with no atom moved. All the others leave it out.", "The hull is built from a list of measured and predicted phases of these elements, in the same method. Most of those were relaxed by a learned potential and then loosely by DFT, which in a few left the potential's cell as it was.", "The formation energy is relative to bcc K, fcc Ca, solid I₂ and solid Br₂.", "Our list of phases has no other structure of this formula, so none was compared.", "The gap of a halide in r²SCAN+rVV10 is typically 25 to 35% too narrow, by our tests.", "With spin–orbit coupling a gap in r²SCAN+rVV10 is usually too narrow, so it needn't be nearer the real one than the gap without."], "structure": {"cell": {"a": 4.317, "b": 7.441, "c": 15.808}, "sites": [["K", "4i", 0, 0, 0.3587], ["Ca", "2b", 0, 0.5, 0.5], ["I", "4j", 0.5, 0, 0.1922], ["Br", "4g", 0, 0.2643, 0]], "relaxed_in": "r²SCAN+rVV10", "before_relaxation": {"source": "a calculated one from the Alexandria database", "space_group": "Immm", "cell": {"a": 4.41, "b": 7.594, "c": 16.219}, "sites": [["K", "4i", 0, 0, 0.354], ["Ca", "2b", 0, 0.5, 0.5], ["I", "4j", 0.5, 0, 0.1898], ["Br", "4g", 0, 0.2613, 0]]}}, "values": {"formation_energy_eV_per_atom": -1.912, "energy_above_hull_meV_per_atom": 50, "cohesive_energy_eV_per_atom": 3.33, "band_gap_eV": 3.57, "gap_is_direct": true, "least_direct_gap_eV": 3.57, "density_g_per_cm3": 3.48, "volume_Å3_per_atom": 36.27, "magnetic_order": "none", "formation_energy_with_spin_orbit_eV_per_atom": -1.902, "band_gap_with_spin_orbit_eV": 3.41, "least_direct_gap_with_spin_orbit_eV": 3.41, "dimensions_of_bonding": 3, "is_polar": false, "nearest_neighbours_Å": {"Ca–Br": 2.92, "Ca–I": 3.04, "K–I": 3.4}, "neighbours": {"K": "4 I (2 at 3.40 and 2 at 3.81 Å) and 4 Br at 3.57 Å", "Ca": "4 Br at 2.92 Å and 2 I at 3.04 Å [CaBr₄I₂ octahedron, angles 85 to 95°]", "I": "1 Ca at 3.04 Å and 4 K (2 at 3.40 and 2 at 3.81 Å)", "Br": "2 Ca at 2.92 Å (95° apart) and 4 K at 3.57 Å"}, "lowest_mixture_of_other_formulas": [{"formula": "KCaBr3", "space_group": "Cmcm", "share_of_atoms": 0.476, "formation_energy_eV_per_atom": -2.205, "structure_is_from": "the Materials Project"}, {"formula": "KI", "space_group": "Fm-3m", "share_of_atoms": 0.286, "formation_energy_eV_per_atom": -1.693, "structure_is_from": "the Materials Project"}, {"formula": "KCaI3", "space_group": "Cmcm", "share_of_atoms": 0.238, "formation_energy_eV_per_atom": -1.798, "structure_is_from": "the Materials Project"}], "energy_above_that_mixture_meV_per_atom": 50}, "notes_on_the_results": {"notes": ["Through its 2 I and 4 Br, Ca shares edges with 2 Ca. That count leaves out K.", "No moments survive from a start with parallel spins.", "The band gap is direct, at Γ."], "on_the_method": {"known_error": "On compounds with a large volume per atom in our tests, it missed measured formation enthalpies by 0.06 eV per atom and volumes by 1.7% on average. Its competing phases and elements may have used any of our builds. Put on one zero, their energies agreed within 0.13 meV per atom in nine of ten, but about one magnetic run in fifty ended in another state."}}, "run_times": {"relaxation_and_ground_state": ["The learned potential PET-MAD, first guess at the structure, which DFT may not use (7 atoms): 12 s on 4 vCPUs (Intel Xeon).", "r²SCAN+rVV10 single point, 2 runs (7 atoms): 8 s (24 k-points) and 11 s (48 k-points, spin-polarised) on 4 vCPUs (Intel Xeon).", "r²SCAN+rVV10 relaxation (7 atoms, 48 k-points, 6 steps): 16 s on 4 vCPUs (Intel Xeon).", "r²SCAN+rVV10 relaxation (7 atoms, 160 k-points, 2 steps): 11 s on 16 vCPUs (Intel Xeon).", "r²SCAN+rVV10 single point with band energies, 2 runs (7 atoms, 48 k-points): 9 s (bands at 4 k-points) and 15 s (bands at 62 k-points) on 4 vCPUs (Intel Xeon).", "r²SCAN+rVV10+SOC single point with band energies (7 atoms, 24 k-points, bands at 7 k-points): 19 s on 4 vCPUs (Intel Xeon).", "r²SCAN+rVV10+SOC single point with band energies (7 atoms, 24 k-points, with a search for the band edges over many further k-points): 13 s on 16 vCPUs (Intel Xeon).", "Together these used 12 vCPU-minutes."]}}